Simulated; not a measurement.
{"formula": "Hf5Cu3", "space_group": "P4/mmm", "property": "magnetic moments under pressure", "method": {"name": "r²SCAN, from cells of slightly less and more volume with the shape and atoms relaxed, at 0 K", "program": "dft", "known_error": "In our tests of r²SCAN on three strongly magnetic metals, the net moment's fall with pressure was within 12% of the measured one in two of them, but three times too small in YFe₂, and in 29 crystals whose d ln m/d ln V was 1 or more, another meta-GGA found no magnetic order in half, and typically differed by a factor of two in the rest."}, "notes": ["The values leave out spin–orbit coupling."], "caution": "The crystal's structure or ground state is in some doubt; see the notes after the results.", "structure": {"cell": {"a": 3.162, "c": 14.477}, "sites": [["Hf", "1a", 0, 0, 0], ["Hf", "2g", 0, 0, 0.2355], ["Hf", "2h", 0.5, 0.5, 0.3799], ["Cu", "1b", 0, 0, 0.5], ["Cu", "2h", 0.5, 0.5, 0.1124]], "relaxed_in": "r²SCAN", "starting_structure": "a calculated one from the Alexandria database"}, "values": {"log_moment_slope_with_log_volume": -2.21, "hydrostatic_bulk_modulus_GPa": 127}, "ground_state": {"method": "r²SCAN", "program": "dft", "energy_above_hull_meV_per_atom": 33, "magnetic_order": "ferromagnetic", "kind_of_order_is_decided_in_this_method": false}, "notes_on_the_results": {"notes": ["With 2% less and more volume (steps of 0.02 in ln V), and the shape and atoms relaxed, in the same magnetic order, the pressure changes by +2.63 and −2.43 GPa, which is a bulk modulus of 127 GPa. Each 1% of volume changes a by 0.33% and c by 0.34%.", "The integral of the spin density's size, which is 0.06 μB per atom, changes by +4.65% when squeezed and by −4.17% when stretched, so d ln m/d ln V is −2.21. The net moment changes by +0.014 and −0.012 μB per formula unit.", "The remaining notes are on the crystal's structure and ground state.", "The magnetic order is undecided, since the lowest states are too close to rank with confidence. DFT often gives a metal weak moments that the real one lacks, so this one's may not be real."]}, "run_times": {"this_property": ["r²SCAN relaxation in a fixed cell, 5 runs (8 atoms, 676 k-points, spin-polarised): from 30 s (1 step) to 76 s (3 steps) on 16 vCPUs, summing to 3.8 min."]}}